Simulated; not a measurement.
{"formula": "MgHgSe2", "space_group": "Pmn2_1", "property": "Seebeck coefficient against doping and temperature", "of": {"carriers": "holes"}, "method": {"name": "Boltzmann equation at a constant relaxation time, on HSE06's bands with spin–orbit coupling, as our own script fitted them to its levels and r²SCAN's", "program": "The DFT code and BoltzTraP2 26.3.1", "known_error": "In our tests on 16 doped crystals with gaps under 1 eV in r²SCAN, it missed 66 measured coefficients by 20 μV/K in the median, and nine in ten by under 70. Our checks add no k-points between the lines that a note describes, so a value can occasionally be off by several times what they show, above all where many bands cross near an edge, as in a supercell."}, "notes": ["Each mass is that of one parabolic band with as many holes and the same conductivity or Seebeck coefficient.", "While one sign of carrier conducts, the coefficient depends on how the relaxation time changes with energy, and not on its length. The second set of values has scattering in proportion to the density of states, which in doped crystals missed measurements by more, nearly always falling short, and sometimes had the wrong sign.", "The highest power factor is sought among the dopings of 10¹⁷ to 10²¹ per cm³ that give the coefficient the carriers' own sign, and leave the Fermi level within 0.5 eV of the gap.", "Doping only moves the Fermi level in the static crystal's bands, which is crude at 10²¹ per cm³. Phonon drag and polarons are left out, and whether the crystal can be so doped or so heated isn't calculated.", "The remaining notes are on the crystal's structure and ground state.", "Without spin–orbit coupling, a narrow gap in r²SCAN+rVV10 of a compound of Sb, Te, Hg or Tl can be too wide as well as too narrow."], "caution": "Some of these results are doubtful; see the notes after them.", "structure": {"cell": {"a": 4.28, "b": 8.49, "c": 6.04}, "sites": [["Mg", "2a", 0, 0.1226, 0], ["Hg", "2a", 0, 0.6329, 0.0058], ["Se", "2a", 0, 0.3696, 0.2439], ["Se", "2a", 0, 0.8865, 0.266]], "relaxed_in": "r²SCAN+rVV10", "starting_structure": "a calculated one from the Alexandria database"}, "values": {"net_doping_per_cm3": [1e+18, 1e+19, 1e+20, 1e+21], "seebeck_coefficient_microvolt_per_K": {"300 K": [521, 323, 131, 29], "600 K": [586, 388, 193, 60], "900 K": [633, 435, 241, 93]}, "seebeck_coefficient_with_scattering_by_density_of_states_microvolt_per_K": {"300 K": [499, 303, 117, -3], "600 K": [560, 362, 164, 4], "900 K": [583, 395, 197, 25]}, "seebeck_coefficient_by_axis_microvolt_per_K": {"a": {"300 K": [520, 322, 129, 16], "600 K": [579, 381, 184, 38], "900 K": [619, 421, 224, 68]}, "b": {"300 K": [null, null, null, 83], "600 K": [null, null, null, 141], "900 K": [824, 632, 425, 181]}, "c": {"300 K": [528, 330, 140, 42], "600 K": [605, 407, 214, 84], "900 K": [660, 463, 270, 117]}}, "conductivity_over_relaxation_time_1e18_per_ohm_m_s": {"300 K": [0.051, 0.51, 4.8, 27], "600 K": [0.044, 0.44, 4.2, 26], "900 K": [0.038, 0.38, 3.6, 25]}, "conductivity_over_relaxation_time_by_axis_1e18_per_ohm_m_s": {"a": {"300 K": [0.13, 1.3, 12, 52], "600 K": [0.11, 1.1, 10, 51], "900 K": [0.089, 0.88, 8.3, 47]}, "b": {"300 K": [null, null, null, 7.6], "600 K": [null, null, null, 7.9], "900 K": [0.0034, 0.034, 0.39, 8.3]}, "c": {"300 K": [0.024, 0.24, 2.3, 20], "600 K": [0.023, 0.23, 2.2, 20], "900 K": [0.022, 0.22, 2.2, 20]}}, "undoped_seebeck_coefficient_microvolt_per_K": {"900 K": -452}, "undoped_seebeck_coefficient_with_scattering_by_density_of_states_microvolt_per_K": {"900 K": -720}, "undoped_seebeck_coefficient_by_axis_microvolt_per_K": {"a": {"900 K": -208}, "b": {"900 K": -759}, "c": {"900 K": -557}}, "undoped_conductivity_over_relaxation_time_1e18_per_ohm_m_s": {"900 K": 0.0017}, "undoped_conductivity_over_relaxation_time_by_axis_1e18_per_ohm_m_s": {"a": {"900 K": 0.0023}, "b": {"900 K": 0.0013}, "c": {"900 K": 0.0014}}, "undoped_carriers_of_each_sign_per_cm3": {"900 K": 8400000000000000.0}, "fermi_level_below_the_valence_band_top_eV": {"300 K": [-0.1, -0.04, 0.04, 0.28], "600 K": [-0.24, -0.12, 0.01, 0.27], "900 K": [-0.41, -0.23, -0.04, 0.25]}, "conductivity_mass_in_electron_masses": {"300 K": [0.55, 0.55, 0.59, 1.1], "600 K": [0.64, 0.64, 0.67, 1.1], "900 K": [0.74, 0.75, 0.78, 1.1]}, "seebeck_mass_in_electron_masses": {"300 K": [1.2, 1.2, 1.1, 0.96], "600 K": [1.0, 1.0, 0.97, 1.0], "900 K": [0.99, 0.99, 0.97, 1.1]}, "highest_power_factor_over_relaxation_time_1e10_W_per_m_K2_s": {"300 K": 8.7, "600 K": 16, "900 K": 24}, "doping_at_that_power_factor_per_cm3": {"300 K": 6e+19, "600 K": 1e+20, "900 K": 3e+20}, "seebeck_coefficient_at_that_power_factor_microvolt_per_K": {"300 K": 171, "600 K": 174, "900 K": 166}, "gap_of_these_bands_eV": 1.31}, "ground_state": {"method": "r²SCAN+rVV10", "program": "dft", "energy_above_hull_meV_per_atom": 35, "magnetic_order": "none"}, "notes_on_the_results": {"notes": ["The bands are r²SCAN's, corrected by a fit to HSE06's own levels at 39 k-points. Near the edges the fit misses a point that is left out of it by about 4 meV, on average.", "The bands have a gap of 1.31 eV, against a gap of 0.88 eV in r²SCAN with spin–orbit coupling.", "Within 0.3 eV of their top, the valence bands have maxima at Γ (one valley) and at Γ (one valley, 0.16 eV lower).", "The sums count the calculated bands' states within 1.2 eV of the band edges, with BoltzTraP2's limit on the Fermi function's argument (fd._FD_XMAX) set to 60. For the second set, our script finds the mean squared velocity at each energy in bins of 0.005 meV, on up to eight randomly shifted k-meshes.", "BoltzTraP2 interpolated the bands from 442 k-points that symmetry leaves distinct, and misses further points near the edges by about 1 meV. The crystal's lattice planes lie up to 8.5 Å apart, so each k-point near a band edge was put on a line of 12 across the zone, at right angles to those planes. As a check, the sums were repeated with lines of half as many, and with a Fourier series that is smoother from one line to the next, each time with other random shifts. That changes the given tables of Seebeck coefficients and conductivities by 5% or less, with a coefficient's size taken as at least 86 μV/K and at most 500. Any that it changes by over 5%, or doesn't give, is null, as is an axis's coefficient wherever its conductivity is. So is any mass or power factor that rests on one, or itself changes by over 10%, or whose best doping isn't settled. The values along an axis are null wherever it conducts under 2% as well as the best, since the fit's errors of a few meV can exceed the bands' own dispersion along it.", "At 900 K and light doping, the undoped crystal's own electrons and holes shrink the second set's values. Those values then hang on the gap.", "The undoped values hang on the gap, and the coefficient above all on the assumption that electrons and holes have the same relaxation time. At 900 K they hold only for a perfect crystal, since a real one's defects can outnumber so few carriers. At 300 and 600 K so few carriers cross the gap that they aren't given.", "The values without an axis are for grains of all orientations side by side. It can conduct under 5% as well along b as it does at best, so the coefficient there is of little use, and a few carriers of the other sign can set it."]}, "run_times": {"this_property": ["r²SCAN single point, 2 runs (8 atoms): 9 s (54 k-points) and 10 s (180 k-points) on 4 vCPUs.", "r²SCAN single point with band energies, 2 runs (8 atoms, 108 k-points): 26 s (bands at 130 k-points) and 27 s (bands at 15 k-points) on 4 vCPUs (Intel Xeon).", "r²SCAN+SOC single point with band energies, 8 runs (8 atoms, 90 k-points): from 12 s (bands at 10 k-points) to 62 s (bands at 86 k-points) on 16 vCPUs, summing to 4.2 min.", "Gaussian-process model of a hybrid's correction to the bands, 3 runs: 2 s each on 4 vCPUs (AMD EPYC), summing to 6 s.", "HSE06+SOC single point with band energies, 2 runs (8 atoms, 16 k-points, light settings): 1.7 min (bands at 12 k-points) and 4.2 min (bands at 18 k-points) on 16 vCPUs (AMD EPYC).", "BoltzTraP2, band interpolation and Boltzmann transport, 3 runs (8 atoms, 10 bands): from 24 s (442 irreducible k-points) to 31 s (361 irreducible k-points) on 4 vCPUs (AMD EPYC), summing to 86 s.", "BoltzTraP2, band interpolation and search for valleys (8 atoms, 10 bands, 277 irreducible k-points): 10 s on 4 vCPUs (AMD EPYC).", "Together these used 2.9 vCPU-hours."]}}